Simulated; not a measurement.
{"formula": "Sr2SnMoO6", "space_group": "P2_1/c", "property": "core-level shift in X-ray photoemission", "of": {"line": "Sn 3d", "reference": "white tin, in space group 141"}, "method": {"name": "r²SCAN without spin–orbit coupling, with a core electron taken out of one atom in a supercell of 80 atoms, and the valence electrons relaxed (ΔSCF). Our own script subtracts the reference crystal's result", "program": "VASP 6.6.1", "known_error": "Our only tests on magnets were ten lines of Fe, Co, Ni, NiO, Co₃Sn₂S₂, CuBi₂O₄ and VN (to which r²SCAN gives moments), of which divalent Cu's lay 1.5 eV below the measured one, and the others from 0.7 below to 0.4 above, while in ionic oxides without moments most lines were about 1 eV too high."}, "notes": ["Counted from the valence band's top, as the known error's measurements of such crystals are too, a shift tells as much of that top as of the atom's charge. Counted from the Fermi level, as most spectra are, the line would lie higher by up to that top's real distance from the conduction band. The top is r²SCAN's, whose error differs between kinds of state, so a small shift between two crystals with unlike tops may be the functional's.", "A positive shift is a higher binding energy than the reference's. The initial-state part is from the level's depth in the ground state, and the screening part is positive where the hole is screened less well than in the reference. Satellites, vibrations and surfaces are left out.", "The level's depth is from the crystal's own cell, and the screening part from two runs of the supercell with the same settings, with the hole and without. There the hole's atom is a species of its own, and the others may have softer PAW files.", "The reference was calculated at its measured structure.", "The remaining notes are on the crystal's structure and ground state.", "r²SCAN can choose the wrong magnetic order, or give one to a crystal that really has none."], "caution": "Some of these results are doubtful; see the notes after them.", "values": {"binding_energy_from_the_valence_band_top_eV": 486.37, "binding_energy_shift_eV": 1.47, "initial_state_part_eV": 0.4, "screening_part_eV": 1.07, "counted_from": "the valence band's top", "reference_counted_from": "the Fermi level"}, "structure": {"cell": {"a": 5.68, "b": 5.662, "c": 9.911, "beta": 124.86}, "sites": [["Sr", "4e", 0.2544, 0.0223, 0.7501], ["Sn", "2a", 0, 0, 0], ["Mo", "2d", 0.5, 0, 0.5], ["O", "4e", 0.1793, 0.0136, 0.2466], ["O", "4e", 0.2651, 0.7207, 0.037], ["O", "4e", 0.3166, 0.2264, 0.0352]], "relaxed_in": "r²SCAN", "starting_structure": "a calculated one from the Alexandria database"}, "ground_state": {"method": "r²SCAN", "program": "our DFT code", "energy_above_hull_meV_per_atom": 83, "magnetic_order": "ferromagnetic", "kind_of_order_is_decided_in_this_method": false}, "notes_on_the_results": {"notes": ["The spins were started in the crystal's ferromagnetic order. The reference, white tin, is calculated with no moments allowed, so any shift includes what the moments themselves do.", "The permittivity couldn't be calculated, so the supercell is left charged, with no correction for that. The energies may be too low by 0.1 to 0.3 eV.", "The remaining notes are on the crystal's structure and ground state.", "The magnetic order is undecided, since the lowest states are too close to rank with confidence.", "The gap depends on the order: in r²SCAN and on the same k-points, another state, with opposed spins and no net moment, has a gap of 0.39 eV.", "Without a U, the gap in r²SCAN of a compound with moments on an open d shell can be several times too narrow."]}, "run_times": {"this_property": ["VASP, r²SCAN ground state with its core levels, 2 runs: 51 s (2 atoms, 4,320 k-points) and 23 min (20 atoms, 360 k-points, spin-polarised) on 16 vCPUs.", "VASP, r²SCAN ΔSCF core-level binding energy from a ground state and a core-hole run, 2 runs: 2.8 min (32 atoms, 3×3×3 k-mesh) and 32 min (80 atoms, 2×2×2 k-mesh, spin-polarised) on 16 vCPUs (AMD EPYC).", "Together these used 16 vCPU-hours.", "Its runs, timed or not, include those on its reference."]}}